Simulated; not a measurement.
{"material": "amorphous In₂O₃ on GaN", "family": "amorphous insulators on GaN and silicon carbide", "design": {"channel": "GaN", "host": "In", "guest": null, "share": 0.3, "nitrogen": 0}, "what": "one cell of amorphous In₂O₃", "formula": "In46O69", "method": "Quenched from the melt with the learned potential PET-MAD, which also gave the vibrations, and relaxed with its cell in r²SCAN (our DFT code). The gap with vibrations is from one snapshot, so its difference from the gap at rest is noisy. A gap is at Γ. It passes over one filled level for every 20 anions, and up to as many empty ones that are spread over fewer than ten atoms. The optical permittivity is from r²SCAN in VASP.", "check_against_measurements": {"summary": "Barriers for holes were compared with 18 photoemission values from three groups, mostly of simple oxides on GaN. A change of insulator within one group's values was 0.63 eV off, against 1.03 eV for predicting no change, but among the metal oxides alone it was hardly better than predicting no change. Barriers for electrons failed the same check (1.6 eV off, no better than no change), and oxynitrides, the interface's own dipole and the other properties are unchecked.", "properties": {"barrier for holes": {"bar": "missed, with an error in a change of 0.63 eV, where 0.5 was allowed and predicting no change gives 1.03", "least_change_taken_as_resolved": "0.65 eV"}}, "failed": {"barrier for electrons": "an error in a change of 1.63 eV, against a bar of 0.50 and 1.60 for predicting no change"}}, "known_limit": "Against 12 measured cases on GaN and SiC, ten of this method's conduction edges were within about 0.8 eV, as often high as low. MgO's was about 3 eV too low, and that of an oxide of Al and Ti 1.5 eV too high. So a change in the barrier for electrons between insulators was no better than predicting none.", "caveats": ["By our own rule, a cell is partly crystallised if its cations' strongest Bragg peak is over half a perfect crystal's. Glassy ones have 0.15 to 0.4 of it, and some lie between.", "The hybrid's gaps of these glasses can miss those of real films by about 2 eV either way. Silica's is 9.9 eV against a measured 8.9 (Afanas'ev and Stesmans, 2000), and MgO's barriers on GaN are 2.3 eV for holes and 0.1 for electrons, against a measured 1.2 and 2.8 (Supardan and colleagues, 2019)."], "quench_ps": 14.1, "partly_crystallised": false, "density_g_cm3": 6.762, "optical_permittivity_zz": 4.643, "gap_ev": {"r2scan": 1.089, "hse06": 2.03, "dielectric_dependent_pbe0": 2.44, "dielectric_dependent_pbe0_with_vibrations": 2.347}, "cations": {"In": {"anions_around": 5.478, "median_bond_angstrom": 2.154}}, "largest_force_left_ev_angstrom": 0.018, "structure_from_learned_potential": {"lattice_angstrom": [[11.644, 0.0, 0.0], [0.0, 11.644, 0.0], [0.0, 0.0, 11.644]], "sites_fractional": [["O", 0.1669, 0.2211, 0.4189], ["O", 0.5968, 0.8905, 0.7696], ["O", 0.6392, 0.7136, 0.353], ["O", 0.1114, 0.6886, 0.3745], ["In", 0.1726, 0.8461, 0.71], ["O", 0.7603, 0.6481, 0.796], ["O", 0.1865, 0.4519, 0.9579], ["In", 0.8139, 0.7577, 0.4086], ["In", 0.8449, 0.1869, 0.5917], ["In", 0.0134, 0.9573, 0.5118], ["O", 0.73, 0.4731, 0.0666], ["In", 0.845, 0.0166, 0.9014], ["In", 0.9958, 0.5664, 0.2997], ["O", 0.541, 0.5455, 0.8816], ["In", 0.3075, 0.5525, 0.6066], ["O", 0.9714, 0.2481, 0.706], ["In", 0.9321, 0.7385, 0.7895], ["In", 0.4686, 0.4756, 0.329], ["In", 0.6885, 0.6087, 0.2035], ["In", 0.0919, 0.4429, 0.8013], ["O", 0.9423, 0.6492, 0.9587], ["O", 0.0465, 0.2714, 0.1495], ["O", 0.9371, 0.8811, 0.3617], ["O", 0.7381, 0.7368, 0.5747], ["In", 0.468, 0.8812, 0.6404], ["In", 0.8126, 0.5284, 0.9159], ["O", 0.9048, 0.6027, 0.4674], ["O", 0.4015, 0.4363, 0.7054], ["O", 0.0166, 0.0733, 0.8959], ["O", 0.7042, 0.743, 0.0701], ["O", 0.5844, 0.0294, 0.6072], ["In", 0.0759, 0.1554, 0.2753], ["O", 0.0973, 0.5282, 0.1604], ["In", 0.3603, 0.2554, 0.7356], ["In", 0.6682, 0.1535, 0.11], ["O", 0.3324, 0.9035, 0.748], ["In", 0.5504, 0.4335, 0.0442], ["In", 0.3973, 0.236, 0.2649], ["O", 0.9762, 0.5648, 0.7068], ["O", 0.2578, 0.9232, 0.0202], ["O", 0.4935, 0.6956, 0.6728], ["O", 0.0132, 0.8013, 0.6253], ["O", 0.1789, 0.9214, 0.4305], ["O", 0.1294, 0.0046, 0.1967], ["In", 0.7969, 0.059, 0.3437], ["In", 0.3216, 0.9765, 0.1832], ["O", 0.4463, 0.8471, 0.4676], ["O", 0.2724, 0.205, 0.1381], ["O", 0.5309, 0.2674, 0.1269], ["O", 0.087, 0.8106, 0.8635], ["In", 0.1129, 0.1482, 0.7671], ["In", 0.5401, 0.1918, 0.5304], ["In", 0.7653, 0.3498, 0.3733], ["In", 0.57, 0.8908, 0.3447], ["O", 0.9556, 0.1159, 0.4043], ["In", 0.8542, 0.2767, 0.8431], ["O", 0.1402, 0.0264, 0.6346], ["O", 0.6702, 0.0034, 0.2184], ["O", 0.3359, 0.4066, 0.2335], ["O", 0.7171, 0.926, 0.4359], ["In", 0.2597, 0.0748, 0.4815], ["In", 0.0641, 0.6447, 0.5498], ["O", 0.4847, 0.3056, 0.4033], ["In", 0.5816, 0.4349, 0.7328], ["O", 0.7584, 0.4139, 0.7752], ["O", 0.5536, 0.2583, 0.7021], ["O", 0.858, 0.6757, 0.2412], ["O", 0.8927, 0.4258, 0.273], ["O", 0.7833, 0.2174, 0.2397], ["O", 0.2162, 0.5723, 0.7646], ["O", 0.87, 0.0139, 0.5938], ["O", 0.65, 0.4963, 0.5758], ["O", 0.0621, 0.7796, 0.1115], ["In", 0.0827, 0.9422, 0.0084], ["In", 0.5801, 0.654, 0.5191], ["In", 0.3824, 0.1943, 0.9967], ["In", 0.4015, 0.7169, 0.1149], ["O", 0.4891, 0.8497, 0.1948], ["O", 0.2372, 0.7222, 0.583], ["In", 0.7355, 0.9073, 0.6363], ["In", 0.6036, 0.0896, 0.7856], ["O", 0.4429, 0.1053, 0.8455], ["In", 0.8841, 0.3365, 0.1196], ["O", 0.4934, 0.7997, 0.9633], ["In", 0.0943, 0.8425, 0.2759], ["O", 0.9511, 0.4044, 0.9242], ["O", 0.7727, 0.1359, 0.7661], ["O", 0.6716, 0.0346, 0.9644], ["In", 0.3458, 0.516, 0.8792], ["In", 0.8221, 0.5221, 0.6184], ["O", 0.6486, 0.4727, 0.3191], ["In", 0.8806, 0.7693, 0.0861], ["O", 0.4273, 0.3593, 0.936], ["O", 0.3719, 0.153, 0.5879], ["In", 0.3923, 0.9416, 0.9102], ["O", 0.1764, 0.3182, 0.6886], ["O", 0.7973, 0.2301, 0.0047], ["O", 0.9018, 0.9416, 0.0546], ["O", 0.2985, 0.649, 0.9945], ["In", 0.0796, 0.3325, 0.5344], ["O", 0.8903, 0.3586, 0.5222], ["O", 0.5074, 0.5723, 0.1593], ["O", 0.7134, 0.1992, 0.4677], ["In", 0.2945, 0.7572, 0.4161], ["In", 0.191, 0.3774, 0.1242], ["In", 0.6101, 0.8997, 0.0691], ["O", 0.4544, 0.0394, 0.0691], ["O", 0.8265, 0.8789, 0.7946], ["O", 0.4102, 0.5958, 0.4514], ["In", 0.5954, 0.7169, 0.8302], ["O", 0.2484, 0.2028, 0.868], ["O", 0.2808, 0.7965, 0.2412], ["O", 0.3756, 0.0675, 0.3323], ["O", 0.1557, 0.4924, 0.5159], ["In", 0.1218, 0.6352, 0.016]]}, "structure_after_r2scan": {"lattice_angstrom": [[11.74, 0.34, 0.173], [0.34, 11.503, 0.038], [0.173, 0.038, 11.624]], "sites_fractional": [["O", 0.1647, 0.2178, 0.4221], ["O", 0.5951, 0.8928, 0.7758], ["O", 0.6344, 0.7174, 0.3536], ["O", 0.1089, 0.6868, 0.3725], ["In", 0.1771, 0.8328, 0.7147], ["O", 0.762, 0.6533, 0.7953], ["O", 0.1877, 0.4537, 0.9579], ["In", 0.8074, 0.7618, 0.4053], ["In", 0.8465, 0.1857, 0.5876], ["In", 0.0162, 0.9565, 0.5169], ["O", 0.7287, 0.469, 0.0658], ["In", 0.8476, 0.0246, 0.9032], ["In", 0.9928, 0.5661, 0.2994], ["O", 0.5396, 0.543, 0.8782], ["In", 0.2988, 0.5404, 0.5997], ["O", 0.9773, 0.2371, 0.696], ["In", 0.9365, 0.7382, 0.7953], ["In", 0.4681, 0.4731, 0.3235], ["In", 0.6866, 0.6093, 0.2046], ["In", 0.094, 0.447, 0.8055], ["O", 0.9396, 0.6485, 0.9623], ["O", 0.0527, 0.2743, 0.151], ["O", 0.932, 0.8875, 0.363], ["O", 0.7367, 0.7308, 0.5746], ["In", 0.4702, 0.8928, 0.642], ["In", 0.8111, 0.5329, 0.9185], ["O", 0.9061, 0.6044, 0.4664], ["O", 0.4007, 0.4347, 0.7043], ["O", 0.021, 0.0678, 0.8923], ["O", 0.7043, 0.744, 0.0697], ["O", 0.5888, 0.0286, 0.6088], ["In", 0.0703, 0.16, 0.2832], ["O", 0.0995, 0.5327, 0.1612], ["In", 0.3597, 0.2525, 0.7344], ["In", 0.6847, 0.1546, 0.1129], ["O", 0.3281, 0.9028, 0.749], ["In", 0.5508, 0.4335, 0.0416], ["In", 0.4029, 0.2321, 0.2633], ["O", 0.975, 0.5657, 0.7061], ["O", 0.2568, 0.918, 0.021], ["O", 0.4979, 0.7053, 0.6722], ["O", 0.0162, 0.8028, 0.6319], ["O", 0.1777, 0.9234, 0.4263], ["O", 0.125, 0.0075, 0.1976], ["In", 0.8006, 0.0519, 0.3499], ["In", 0.3154, 0.9806, 0.1812], ["O", 0.4386, 0.8543, 0.4713], ["O", 0.2789, 0.2013, 0.1419], ["O", 0.5379, 0.2654, 0.1258], ["O", 0.0911, 0.7987, 0.8706], ["In", 0.1222, 0.1438, 0.7687], ["In", 0.5425, 0.1899, 0.5286], ["In", 0.7709, 0.3516, 0.3755], ["In", 0.559, 0.9029, 0.3428], ["O", 0.9534, 0.1204, 0.4143], ["In", 0.8609, 0.279, 0.8363], ["O", 0.1436, 0.0199, 0.6348], ["O", 0.6674, 0.0048, 0.218], ["O", 0.3386, 0.4065, 0.2304], ["O", 0.7064, 0.9255, 0.433], ["In", 0.2634, 0.0693, 0.483], ["In", 0.0607, 0.6457, 0.5458], ["O", 0.482, 0.3019, 0.4013], ["In", 0.5823, 0.4305, 0.7303], ["O", 0.757, 0.4184, 0.7784], ["O", 0.5538, 0.256, 0.6991], ["O", 0.8526, 0.6792, 0.2417], ["O", 0.8885, 0.4301, 0.2666], ["O", 0.7969, 0.2116, 0.2401], ["O", 0.2122, 0.5762, 0.7632], ["O", 0.859, 0.0074, 0.5828], ["O", 0.6513, 0.4977, 0.5767], ["O", 0.0572, 0.7814, 0.1141], ["In", 0.0819, 0.9415, 0.0132], ["In", 0.5744, 0.6547, 0.5147], ["In", 0.3861, 0.1961, 0.9941], ["In", 0.3995, 0.7204, 0.1119], ["O", 0.4854, 0.8499, 0.1958], ["O", 0.2348, 0.7167, 0.579], ["In", 0.7371, 0.9, 0.6419], ["In", 0.6094, 0.09, 0.7882], ["O", 0.4436, 0.1042, 0.8385], ["In", 0.8886, 0.334, 0.1152], ["O", 0.4926, 0.7979, 0.9646], ["In", 0.0934, 0.8422, 0.2764], ["O", 0.9522, 0.402, 0.9213], ["O", 0.7752, 0.1422, 0.7648], ["O", 0.671, 0.0406, 0.965], ["In", 0.3449, 0.5175, 0.8755], ["In", 0.8158, 0.5394, 0.6235], ["O", 0.6464, 0.4727, 0.3212], ["In", 0.8763, 0.7754, 0.0889], ["O", 0.4311, 0.3593, 0.9363], ["O", 0.3738, 0.1474, 0.586], ["In", 0.389, 0.9428, 0.907], ["O", 0.177, 0.3181, 0.6916], ["O", 0.8139, 0.2208, 0.0008], ["O", 0.8993, 0.9486, 0.0574], ["O", 0.3004, 0.6463, 0.9969], ["In", 0.0732, 0.33, 0.5422], ["O", 0.8866, 0.3614, 0.5238], ["O", 0.5085, 0.5727, 0.1588], ["O", 0.7146, 0.2017, 0.467], ["In", 0.2972, 0.7591, 0.4162], ["In", 0.1942, 0.3782, 0.1265], ["In", 0.6025, 0.9047, 0.0674], ["O", 0.4477, 0.0339, 0.0616], ["O", 0.8297, 0.8842, 0.7984], ["O", 0.409, 0.5935, 0.4512], ["In", 0.5913, 0.7147, 0.8279], ["O", 0.2478, 0.2017, 0.8723], ["O", 0.2795, 0.796, 0.2416], ["O", 0.3829, 0.0604, 0.3308], ["O", 0.1527, 0.4857, 0.5152], ["In", 0.1231, 0.6393, 0.0129]]}, "run_times": ["r²SCAN and HSE06 on the channel's crystal in our DFT code (4 atoms): 11 s on 16 vCPUs (Intel Xeon).", "melt, quench and vibrations of the glass with PET-MAD, 6 runs (115 atoms): 1,498 to 3,510 s each on 4 vCPUs (AMD EPYC, Intel Xeon).", "r²SCAN relaxation of the glass in our DFT code, 6 runs (115 atoms): 99 to 531 s each on 16 vCPUs (AMD EPYC, Intel Xeon).", "levels of the glass in our DFT code, once with HSE06 and twice with dielectric-dependent PBE0, 6 runs (115 atoms): 359 to 813 s each on 16 vCPUs (AMD EPYC, Intel Xeon).", "melt and quench of the insulator on the channel with PET-MAD, 10 runs (302 atoms): 942 to 2,006 s each on 16 vCPUs (AMD EPYC, Intel Xeon).", "r²SCAN relaxation of the stack in our DFT code, 10 runs (392 atoms): 394 to 860 s each on 16 vCPUs (AMD EPYC, Intel Xeon)."]}